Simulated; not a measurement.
{"formula": "Zr2Ru3Sb2", "space_group": "R3m", "property": "orbital make-up of the electronic states", "method": {"name": "r²SCAN, with Löwdin's projections of the states", "program": "our DFT code", "known_error": "In our tests on 61 crystals, our DFT code and VASP agreed within 0.05 eV on a centre and 1 point on a share nine times in ten, but another choice of orbitals often changes a share by 10 to 60% of itself, and typically moves a centre by 0.1 eV, or by 0.3 for an early metal's d and 0.7 for a metal's p."}, "notes": ["Our DFT code projects the states on free atoms' orbitals, made orthogonal by Löwdin's method, and our own script averages over energy, so counts and shares are approximate.", "A shell's centre is the mean energy of the middle 80% of its filled states, over all its element's atoms, and its marks are the means around their 10% and 90% points. Its count includes its share of the bonds, so a formally empty shell has one too.", "Energies are from the valence-band top, and states are counted down to −12 eV, or −17 for Zr 4d, Sb 5s and Sb 5p. A shell may have gaps between its marks, so its centre is a mean and needn't be a level. Weight in a distant band can pull a mark far out, and the centre too.", "The shares of the highest filled and the lowest empty state are means over any states that are degenerate with them. Those within 0.3 eV can differ, since a flatter band nearby can outweigh that state.", "The rest of the states lies in shells that aren't named, such as most elements' outer s, or in no orbital, as between the atoms. Most metals' empty p shells aren't projected on, so their neighbours' counts and shares take in part of that weight.", "These states are calculated without spin–orbit coupling, which would split Sb 5p."], "caution": "The crystal's structure or ground state is in some doubt; see the notes after the results.", "structure": {"cell": {"a": 4.504, "c": 21.958}, "sites": [["Zr", "3a", 0, 0, 0], ["Zr", "3a", 0, 0, 0.4922], ["Ru", "3a", 0, 0, 0.1245], ["Ru", "3a", 0, 0, 0.6185], ["Ru", "3a", 0, 0, 0.8729], ["Sb", "3a", 0, 0, 0.2511], ["Sb", "3a", 0, 0, 0.7433]], "relaxed_in": "r²SCAN", "starting_structure": "a calculated one from the Open Quantum Materials Database"}, "values": {"filled_shells": {"Zr 4d": {"electrons_per_atom": 3.0, "centre_eV": -2.72, "lower_mark_eV": -6.0, "upper_mark_eV": -0.9}, "Ru 4d": {"electrons_per_atom": 7.6, "centre_eV": -2.51, "lower_mark_eV": -4.8, "upper_mark_eV": -1.0}, "Sb 5s": {"electrons_per_atom": 1.4, "centre_eV": -10.69, "lower_mark_eV": -11.3, "upper_mark_eV": -6.7}, "Sb 5p": {"electrons_per_atom": 3.4, "centre_eV": -4.33, "lower_mark_eV": -5.9, "upper_mark_eV": -1.4}}, "shares_within_0.3_eV_of_the_valence_band_top_percent": {"Zr 4d": 50, "Ru 4d": 32, "Sb 5p": 8, "the rest": 9}, "shares_within_0.3_eV_of_the_conduction_band_bottom_percent": {"Ru 4d": 65, "Zr 4d": 16, "Sb 5p": 14, "Sb 5s": 1, "the rest": 4}, "shares_of_the_highest_filled_state_percent": {"Zr 4d": 61, "Ru 4d": 25, "Sb 5p": 4, "the rest": 10}, "shares_of_the_lowest_empty_state_percent": {"Ru 4d": 65, "Zr 4d": 19, "Sb 5p": 10, "Sb 5s": 1, "the rest": 5}}, "ground_state": {"method": "r²SCAN", "program": "our DFT code", "energy_above_hull_meV_per_atom": 0, "magnetic_order": "none"}, "notes_on_the_results": {"notes": ["The remaining notes are on the crystal's structure and ground state.", "Without spin–orbit coupling, a narrow gap in r²SCAN of a compound of Sb, Te, Hg or Tl can be too wide as well as too narrow."]}, "run_times": {"this_property": ["Our DFT code, r²SCAN single point with density of states (7 atoms, 8×8×8 k-mesh, 15×15×15 k-mesh for the density of states): 28 s on 16 vCPUs (AMD EPYC)."]}}